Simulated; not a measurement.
{"formula": "Hg3Sb2Br2", "space_group": "P-1", "property": "relaxed structure and formation energy", "method": {"name": "r²SCAN+rVV10", "program": "dft", "known_error": "On crystals of molecules or chains in our tests, it missed measured formation enthalpies by 0.07 eV per atom and volumes by 3% on average. Its competing phases and elements may have used any of our builds. Put on one zero, their energies agreed within 0.13 meV per atom in nine of ten, but about one magnetic run in fifty ended in another state."}, "notes": ["The values with spin–orbit coupling rest on a further run, with no atom moved. All the others leave it out.", "The hull is built from a list of measured and predicted phases of these elements, in the same method. Most of those were relaxed by a learned potential and then loosely by DFT, which in a few left the potential's cell as it was.", "A label such as Hg1 counts that element's sites, in the structure's order.", "Our list of phases has no other structure of this formula, so none was compared."], "caution": "Some of these results are doubtful; see the notes after them.", "values": {"formation_energy_eV_per_atom": -0.239, "energy_above_hull_meV_per_atom": 56, "cohesive_energy_eV_per_atom": 1.78, "band_gap_eV": 0.19, "gap_is_direct": false, "least_direct_gap_eV": 1.0, "density_g_per_cm3": 7.1, "volume_Å3_per_atom": 33.57, "magnetic_order": "none", "formation_energy_with_spin_orbit_eV_per_atom": -0.238, "band_gap_with_spin_orbit_eV": 0.2, "least_direct_gap_with_spin_orbit_eV": 1.0, "dimensions_of_bonding": 1, "is_polar": false, "nearest_neighbours_Å": {"Hg–Br": 2.56, "Hg–Sb": 2.67}, "neighbours": {"Hg1": "4 Sb (2 at 2.76 and 2 at 3.27 Å, the nearest two 180° apart) and 2 Br at 3.29 Å", "Hg2": "1 Br at 2.56 Å and 1 Sb at 2.67 Å (Br–Hg–Sb 177°) [3 more Br at 3.46 to 3.54 Å]", "Sb": "3 Hg (1 at 2.67, 1 at 2.76 and 1 at 3.27 Å) and 1 Sb at 2.86 Å", "Br": "2 Hg at 2.56 and 3.29 Å (164° apart)"}, "shortest_distances_of_other_pairs_Å": {"Hg–Hg": 3.86}, "lowest_mixture_of_other_formulas": [{"formula": "Hg6Sb5Br7", "space_group": "Pa-3", "share_of_atoms": 0.735, "formation_energy_eV_per_atom": -0.402, "structure_is_from": "the Materials Project"}, {"formula": "Hg", "share_of_atoms": 0.184}, {"formula": "Sb", "share_of_atoms": 0.082}], "energy_above_that_mixture_meV_per_atom": 56}, "structure": {"cell": {"a": 4.636, "b": 6.424, "c": 8.7, "alpha": 77.93, "beta": 76.8, "gamma": 70.24}, "sites": [["Hg", "1a", 0, 0, 0], ["Hg", "2i", 0.2123, 0.2429, 0.3132], ["Sb", "2i", 0.2825, 0.3174, -0.0048], ["Br", "2i", 0.1255, 0.1943, 0.6182]], "relaxed_in": "r²SCAN+rVV10", "before_relaxation": {"source": "a calculated one from the Alexandria database", "space_group": "P-1", "cell": {"a": 4.934, "b": 6.504, "c": 8.832, "alpha": 80.62, "beta": 86.5, "gamma": 71.34}, "sites": [["Hg", "1a", 0, 0, 0], ["Hg", "2i", 0.21, 0.2545, 0.3265], ["Sb", "2i", 0.2637, 0.3189, 0.017], ["Br", "2i", 0.1688, 0.1913, 0.6229]]}}, "notes_on_the_results": {"notes": ["DFT reaches this structure both by itself and after a learned potential has taken the relaxation's first steps. No distortion of lower symmetry was looked for, except any that an order of spins or orbitals brings, so the crystal may be unstable against one.", "With a gap as narrow as this crystal's, r²SCAN+rVV10 can put the wrong valley lowest, as it does in Ge.", "The strongest bonds, judged by their lengths, form chains, and the shortest contact between those is Hg–Sb at 3.27 Å.", "The formation energy is relative to solid Hg, rhombohedral Sb and solid Br₂.", "No moments survive from a start with parallel spins.", "The band gap is indirect, from a point near k = (0.26, 0.56, 0.52) to the zone-boundary point k = (0.5, 0, 0.5). The least direct gap lies at a point near k = (0.22, −0.36, 0.39). Here k is in the reciprocal axes of the conventional cell.", "In r²SCAN+rVV10, a gap as narrow as this crystal's is often half the real one, or less."]}, "run_times": {"relaxation_and_ground_state": ["The learned potential PET-MAD, first guess at the structure, which DFT may not use (7 atoms): 12 s on 4 vCPUs (AMD EPYC).", "r²SCAN+rVV10 single point, 3 runs (7 atoms): from 17 s (60 k-points) to 28 s (40 k-points, spin-polarised) on 4 vCPUs (Intel Xeon), summing to 71 s.", "r²SCAN+rVV10 single point, 2 runs (7 atoms, 192 k-points): 10 to 12 s each on 16 vCPUs (Intel Xeon).", "r²SCAN+rVV10 relaxation, 6 runs (7 atoms): from 13 s (48 k-points, 9 steps) to 27 s (168 k-points, 8 steps) on 16 vCPUs (Intel Xeon), summing to 2.0 min.", "r²SCAN+rVV10 single point with band energies, 4 runs (7 atoms, 105 k-points): from 8 s to 12 s (both of those: bands at 30 k-points) on 16 vCPUs (Intel Xeon), summing to 40 s.", "r²SCAN+rVV10+SOC single point with band energies (7 atoms, 60 k-points, bands at 16 k-points): 15 s on 16 vCPUs (Intel Xeon).", "Together these used 58 vCPU-minutes."]}}